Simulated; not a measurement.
{"material": "I4₁md NbP(001) on I4₁/amd Zr₉S₂(001)", "family": "joints between two conductors", "design": {"substrate": "Zr9S2", "film": "NbP", "fit": 1}, "method": "One abrupt interface between two stoichiometric slabs in vacuum, at 0 K, with the film strained to the substrate. Indices are on the axes of each space group's standard setting. Each crystal was relaxed beforehand in r²SCAN+rVV10 in VASP. The learned potential PET-MAD ranked its faces and endings, and with D3 chose the arrangement, and but for magnetic metals and some other magnets set the film's thinning and inner displacements and each slab's far face, which DFT holds as they are. On earlier builds of our DFT code (PAW, 480 eV, dipole correction), r²SCAN+rVV10 first relaxed up to 6 Å on each side of the interface, and the same atoms of each slab alone, for up to three pairs of endings. The reported pair is the one that then had the highest work of separation less the cost of its two cuts, which is the potential's less what the bare slabs gain in DFT. The (001) of NbP is cut with its metal outermost. Wherever its bare slab's outer plane isn't yet wholly of P, the method starts that slab again with its outer bilayer slid and turned over, so that each Nb lies over an atom of P in the next bilayer, and each P over one of Nb. The film is then joined to the substrate again. PET-MAD, with D3, tries 48 placings of the two relaxed slabs as rigid bodies, and r²SCAN+rVV10 relaxes the best. That cell ends 0.79 J/m² below the first, so it's reported, and its positions from the learned potential are that placing's. In the reported joined cell, NbP's outer plane is wholly of P. The other bare slab is the search's own, and may not be its lowest.", "check_against_measurements": {"summary": "The works were compared with published values for 30 pairs. The 6 pairs of solid elements, whose values rest on estimated surface energies, were 0.27 J/m² off (root mean square), but the 24 of a metal on a carbide, nitride or boride, mostly measured as liquid drops and then raised by 28% (the median by which the solid metals' calculated surface energies exceed their liquids' measured surface tensions), were 1.3 J/m² too high on average, and their differences hardly beat predicting none (1.15 against 1.26 J/m²). The work functions of 41 faces, nearly all of elements, were 0.31 eV off, and 0.11 eV too low on average. Works between other compounds, and the distance, are unchecked. About a fifth of the library was added after this comparison: most of its magnets, ordered alloys and semimetals, every crystal of over 24 atoms, and those with Pr, Nd or a noble gas.", "properties": {"work of separation": {"bar": "missed, with an error in a change of 1.18 J/m², against a bar of 0.45 and 1.44 for predicting no change", "least_change_taken_as_resolved": "1.45 J/m²"}, "contact potential": {"bar": "missed, with an error in a change of 0.41 eV, against a bar of 0.30 and 0.82 for predicting no change", "least_change_taken_as_resolved": "0.45 eV"}}}, "warnings": ["Only those faces of Zr₉S₂ that have small cells were tried, so it may have one of lower energy.", "Nothing tests how far the two crystals would react in time, or whether this interface could be grown. Other faces, endings or oxygen contents can give very different values."], "caution": "Some of these results are doubtful; see the notes after them.", "substrate": {"formula": "Zr9S2", "space_group": "I4_1/amd", "lattice_lengths_A": [9.785, 9.785, 19.189], "face": "(001)", "cells_in_the_ending": 1, "outer_planes_before_relaxing": "Zr₂, Zr₅ at 0.9 Å, Zr at 1.2 Å, Zr₂ at 2.0 Å", "on_the_relaxed_bare_face": "each element's outermost atom lies at a depth of 0.0 Å for Zr and 3.2 Å for S", "bare_work_function_eV": 3.66}, "film": {"formula": "NbP", "space_group": "I4_1md", "lattice_lengths_A": [3.334, 3.334, 11.399], "face": "(001)", "cells_in_the_ending": 1, "outer_planes_before_relaxing": "Nb, P at 0.9 Å, Nb at 2.8 Å", "on_the_relaxed_bare_face": "each element's outermost atom lies at a depth of 0.0 Å for P and 0.9 Å for Nb", "note": "The lattice lengths are the unstrained crystal's, and the bare levels the strained film's.", "bare_work_function_eV": 4.59}, "fit": "9 cells of NbP(001) on 1 of Zr₉S₂(001), with [010] along [100], in 95.7 Å² and 156 atoms; the film is strained by −2.2% and −2.2% in the plane and +2.1% along its normal", "values": {"work_of_separation_J_per_m2": 3.61, "shortest_distance_across_A": 2.54, "contact_potential_eV": 0.93}, "standard_errors": {}, "definitions": {"work_of_separation_J_per_m2": "The energy to part the interface into two relaxed slabs, with the film still strained.", "shortest_distance_across_A": "The shortest distance between an atom of the substrate and one of the film.", "contact_potential_eV": "The film's work function less the substrate's, on the bare faces that join."}, "search": ["the learned potential PET-MAD, with D3's dispersion, relaxed 32 placings of 2 pairs of endings, and has a work of separation of 4.30 J/m² for the first joined cell, against its own bare slabs", "Zr₉S₂ ends, before relaxing and in one cell of its face, in Zr₂, Zr₅ at 0.9 Å, Zr at 1.2 Å, Zr₂ at 2.0 Å", "NbP ends, before relaxing and in one cell of its face, in Nb, P at 0.9 Å, Nb at 2.8 Å"], "other_endings": ["ranked 1.03 J/m² behind, before the first pair was started again, was the pair with Zr₉S₂ ending in Zr₂, Zr₂ at 0.7 Å, S₄ at 1.1 Å, Zr₂ at 1.4 Å", "only the first pair of endings was started again, so the others' values aren't given"], "bonding": "shortest distance across 2.54 Å (P–Zr, the film's atom first); contacts within 1.17 times their covalent radii and 0.7 Å of both atoms' shortest: P–Zr 31.3 per nm² at 2.54–3.29 Å, Nb–Zr 3.1 per nm² at 2.71–3.08 Å", "structure": {"cell_A": [[9.785, 0.0, 0.0], [0.0, 9.785, 0.0], [0.0, 0.0, 40.32]], "symbols": "Zr Zr Zr Zr S S S S Zr Zr Zr Zr Zr Zr Zr Zr Zr Zr Zr Zr Zr Zr Zr Zr Zr Zr S S S S Zr Zr Zr Zr Zr Zr Zr Zr Zr Zr Zr Zr Zr Zr Zr Zr Zr Zr S S S S Zr Zr Zr Zr Zr Zr Zr Zr Zr Zr Zr Zr Zr Zr P Nb P Nb P Nb P Nb P Nb P Nb P Nb P Nb P Nb P Nb P Nb P Nb P Nb P Nb P Nb P Nb P Nb P Nb P Nb P Nb P Nb P Nb P Nb P Nb P Nb P Nb P Nb P Nb P Nb P Nb P Nb P Nb P Nb P Nb P Nb P Nb P Nb P Nb P Nb P Nb P Nb P Nb P Nb P Nb P Nb", "substrate_atoms": 66, "positions_from_the_learned_potential_A": [[8.41, 4.89, 6.54], [1.37, 4.89, 6.54], [9.78, 1.94, 6.8], [9.78, 7.86, 6.8], [7.19, 7.24, 6.74], [7.19, 2.55, 6.73], [2.59, 2.55, 6.73], [2.59, 7.24, 6.74], [2.44, 0.0, 7.4], [7.34, 0.0, 7.4], [4.89, 7.91, 8.01], [4.89, 1.88, 8.01], [6.3, 4.89, 8.43], [3.49, 4.89, 8.43], [9.78, 4.89, 9.25], [7.94, 2.49, 9.3], [1.84, 2.49, 9.3], [1.84, 7.3, 9.31], [7.94, 7.3, 9.31], [0.0, 0.0, 9.29], [3.48, 0.0, 10.29], [6.3, 9.78, 10.28], [4.89, 6.58, 10.68], [4.89, 3.21, 10.68], [7.63, 4.89, 11.41], [2.15, 4.89, 11.41], [2.66, 7.55, 11.75], [2.66, 2.23, 11.75], [7.12, 2.23, 11.75], [7.12, 7.55, 11.75], [0.0, 2.74, 12.09], [0.0, 7.04, 12.09], [1.68, 0.0, 12.81], [8.11, 0.0, 12.81], [4.89, 8.35, 13.17], [4.89, 1.43, 13.17], [4.89, 4.89, 13.97], [7.34, 3.15, 14.15], [7.34, 6.64, 14.15], [2.45, 6.64, 14.15], [2.45, 3.15, 14.15], [0.0, 4.89, 14.33], [0.0, 1.45, 15.17], [0.0, 8.34, 15.17], [3.17, 0.0, 15.5], [6.62, 0.0, 15.5], [4.89, 7.09, 16.25], [4.89, 2.7, 16.25], [2.24, 2.24, 16.57], [2.24, 7.54, 16.57], [7.54, 7.54, 16.57], [7.54, 2.24, 16.57], [7.08, 4.89, 16.89], [2.71, 4.89, 16.89], [0.0, 3.25, 17.8], [0.0, 6.53, 17.8], [1.37, 0.0, 17.86], [8.41, 0.0, 17.86], [4.89, 9.78, 18.17], [3.11, 7.35, 18.97], [6.67, 7.35, 18.97], [6.67, 2.43, 18.97], [3.12, 2.43, 18.97], [4.89, 4.89, 19.09], [8.01, 4.89, 19.76], [1.77, 4.89, 19.76], [1.62, 9.62, 33.78], [3.26, 7.99, 32.83], [9.78, 9.63, 30.89], [1.62, 7.99, 29.89], [9.77, 1.47, 27.98], [1.62, 9.63, 27.0], [1.62, 1.48, 25.09], [3.25, 9.63, 24.15], [6.51, 9.63, 21.42], [8.14, 4.74, 22.32], [1.62, 6.36, 33.78], [3.26, 4.73, 32.83], [9.78, 6.36, 30.89], [1.62, 4.73, 29.89], [9.77, 8.0, 27.98], [1.62, 6.37, 27.0], [1.62, 8.0, 25.09], [3.25, 6.37, 24.15], [6.51, 6.37, 21.42], [1.62, 4.74, 22.32], [1.62, 3.1, 33.78], [3.26, 1.47, 32.83], [9.78, 3.1, 30.89], [1.62, 1.47, 29.89], [9.77, 4.74, 27.98], [1.62, 3.11, 27.0], [1.62, 4.74, 25.09], [3.25, 3.11, 24.15], [9.78, 6.37, 21.42], [1.62, 8.0, 22.32], [4.89, 9.62, 33.78], [6.52, 7.99, 32.83], [3.25, 9.63, 30.89], [4.88, 7.99, 29.89], [3.25, 1.47, 27.98], [4.88, 9.63, 27.0], [4.88, 1.48, 25.09], [6.51, 9.63, 24.15], [3.25, 6.37, 21.42], [4.88, 8.0, 22.32], [4.89, 6.36, 33.78], [6.52, 4.73, 32.83], [3.25, 6.36, 30.89], [4.88, 4.73, 29.89], [3.25, 8.0, 27.98], [4.88, 6.37, 27.0], [4.88, 8.0, 25.09], [6.51, 6.37, 24.15], [6.51, 3.11, 21.42], [8.14, 1.48, 22.32], [4.89, 3.1, 33.78], [6.52, 1.47, 32.83], [3.25, 3.1, 30.89], [4.88, 1.47, 29.89], [3.25, 4.74, 27.98], [4.88, 3.11, 27.0], [4.88, 4.74, 25.09], [6.51, 3.11, 24.15], [3.25, 3.11, 21.42], [4.88, 4.74, 22.32], [8.15, 9.62, 33.78], [9.78, 7.99, 32.83], [6.52, 9.63, 30.89], [8.14, 7.99, 29.89], [6.51, 1.47, 27.98], [8.14, 9.63, 27.0], [8.14, 1.48, 25.09], [9.78, 9.63, 24.15], [9.78, 9.63, 21.42], [4.88, 1.48, 22.32], [8.15, 6.36, 33.78], [9.78, 4.73, 32.83], [6.52, 6.36, 30.89], [8.14, 4.73, 29.89], [6.51, 8.0, 27.98], [8.14, 6.37, 27.0], [8.14, 8.0, 25.09], [9.78, 6.37, 24.15], [9.78, 3.11, 21.42], [1.62, 1.48, 22.32], [8.15, 3.1, 33.78], [9.78, 1.47, 32.83], [6.52, 3.1, 30.89], [8.14, 1.47, 29.89], [6.51, 4.74, 27.98], [8.14, 3.11, 27.0], [8.14, 4.74, 25.09], [9.78, 3.11, 24.15], [3.25, 9.63, 21.42], [8.14, 8.0, 22.32]], "relaxed_positions_A": [[8.41, 4.89, 6.54], [1.37, 4.89, 6.54], [9.78, 1.94, 6.8], [9.78, 7.86, 6.8], [7.19, 7.24, 6.74], [7.19, 2.55, 6.73], [2.59, 2.55, 6.73], [2.59, 7.24, 6.74], [2.44, 0.0, 7.4], [7.34, 0.0, 7.4], [4.89, 7.91, 8.01], [4.89, 1.88, 8.01], [6.3, 4.89, 8.43], [3.49, 4.89, 8.43], [9.78, 4.89, 9.25], [7.94, 2.49, 9.3], [1.84, 2.49, 9.3], [1.84, 7.3, 9.31], [7.94, 7.3, 9.31], [0.0, 0.0, 9.29], [3.48, 0.0, 10.29], [6.3, 9.78, 10.28], [4.89, 6.58, 10.68], [4.89, 3.21, 10.68], [7.63, 4.89, 11.41], [2.15, 4.89, 11.41], [2.66, 7.55, 11.75], [2.66, 2.23, 11.75], [7.12, 2.23, 11.75], [7.12, 7.55, 11.75], [0.0, 2.74, 12.09], [0.0, 7.04, 12.09], [1.68, 0.0, 12.81], [8.11, 0.0, 12.81], [4.89, 8.35, 13.17], [4.89, 1.43, 13.17], [4.89, 4.89, 13.97], [7.34, 3.15, 14.15], [7.34, 6.64, 14.15], [2.45, 6.64, 14.15], [2.45, 3.15, 14.15], [0.0, 4.89, 14.33], [-0.0, 1.49, 15.21], [-0.0, 8.28, 15.22], [3.22, -0.01, 15.57], [6.57, -0.01, 15.57], [4.89, 6.89, 16.27], [4.89, 2.87, 16.27], [2.15, 2.19, 16.56], [2.15, 7.57, 16.56], [7.63, 7.57, 16.56], [7.64, 2.19, 16.56], [7.53, 4.87, 16.81], [2.25, 4.87, 16.81], [-0.0, 2.53, 18.43], [-0.0, 7.18, 18.44], [1.49, -0.04, 18.27], [8.29, -0.04, 18.27], [4.89, 9.74, 18.5], [3.22, 7.45, 18.87], [6.56, 7.45, 18.87], [6.56, 2.25, 18.86], [3.22, 2.25, 18.86], [4.89, 4.85, 19.2], [8.08, 4.85, 19.55], [1.7, 4.85, 19.55], [1.63, 9.72, 33.45], [3.26, 8.09, 32.51], [9.78, 9.72, 30.56], [1.63, 8.09, 29.56], [9.78, 1.57, 27.66], [1.63, 9.73, 26.67], [1.63, 1.52, 24.72], [3.25, 9.73, 23.69], [6.56, 9.74, 20.54], [8.19, 4.84, 22.26], [1.63, 6.46, 33.45], [3.26, 4.83, 32.51], [9.78, 6.46, 30.56], [1.63, 4.83, 29.56], [9.78, 8.1, 27.66], [1.63, 6.47, 26.67], [1.63, 8.15, 24.72], [3.25, 6.51, 23.86], [6.49, 6.31, 21.14], [1.59, 4.84, 22.26], [1.63, 3.2, 33.45], [3.26, 1.57, 32.51], [9.78, 3.2, 30.56], [1.63, 1.57, 29.56], [9.78, 4.83, 27.66], [1.63, 3.21, 26.67], [1.62, 4.84, 24.82], [3.25, 3.16, 23.86], [9.78, 6.35, 20.99], [1.6, 8.12, 21.62], [4.89, 9.72, 33.45], [6.53, 8.09, 32.51], [3.26, 9.72, 30.56], [4.89, 8.09, 29.56], [3.26, 1.57, 27.66], [4.89, 9.73, 26.67], [4.89, 1.53, 24.71], [6.53, 9.73, 23.69], [3.29, 6.31, 21.14], [4.89, 8.14, 21.71], [4.89, 6.46, 33.45], [6.53, 4.83, 32.51], [3.26, 6.46, 30.56], [4.89, 4.83, 29.56], [3.26, 8.1, 27.66], [4.89, 6.47, 26.67], [4.89, 8.14, 24.71], [6.53, 6.51, 23.86], [6.49, 3.37, 21.14], [8.18, 1.56, 21.61], [4.89, 3.2, 33.45], [6.53, 1.57, 32.51], [3.26, 3.2, 30.56], [4.89, 1.57, 29.56], [3.26, 4.83, 27.66], [4.89, 3.21, 26.67], [4.89, 4.84, 24.82], [6.53, 3.16, 23.86], [3.29, 3.37, 21.14], [4.89, 4.84, 22.28], [8.16, 9.72, 33.45], [9.79, 8.09, 32.51], [6.52, 9.72, 30.56], [8.15, 8.09, 29.56], [6.52, 1.57, 27.66], [8.15, 9.73, 26.67], [8.15, 1.52, 24.72], [9.78, 9.73, 23.71], [9.78, 9.73, 20.47], [4.89, 1.54, 21.71], [8.16, 6.46, 33.45], [9.79, 4.83, 32.51], [6.52, 6.46, 30.56], [8.15, 4.83, 29.56], [6.52, 8.1, 27.66], [8.15, 6.47, 26.67], [8.15, 8.15, 24.72], [9.78, 6.51, 23.86], [9.78, 3.33, 20.98], [1.6, 1.56, 21.61], [8.16, 3.2, 33.45], [9.79, 1.57, 32.51], [6.52, 3.2, 30.56], [8.15, 1.57, 29.56], [6.52, 4.83, 27.66], [8.15, 3.21, 26.67], [8.16, 4.84, 24.82], [9.78, 3.16, 23.86], [3.23, 9.74, 20.54], [8.18, 8.12, 21.62]], "largest_force_eV_per_A": 0.076}, "notes_on_the_results": {"warnings": ["The joined cell has rearranged, moving an atom of Nb in NbP by 2.2 Å, and another search could end elsewhere.", "Alone, the slab of NbP has rearranged, moving an atom of Nb by 2.0 Å. Its bare levels are that slab's, and the work is measured against it.", "The new slab is one more start, and not a search of the face's reconstructions, and the second joined cell is one more placing. A lower joined cell would have a higher work, and could have another line-up and dipole. The comparison with measurements had each search's own bare slabs and joined cell, so it doesn't test a work that is found this way.", "The pairs of endings were ranked before this one was started again, and another could come first if it were too. The standard errors don't allow for that, or for a tie between endings."]}, "run_times": ["structure search with the learned potential PET-MAD and D3 (156 atoms): 303 s on 16 vCPUs (AMD EPYC).", "r²SCAN+rVV10 relaxation of a slab in our DFT code, 5 runs (66 to 156 atoms): 78 to 805 s each on 16 vCPUs (AMD EPYC, Intel Xeon).", "r²SCAN+rVV10 single point of a slab in our DFT code, 2 runs (156 atoms): 260 to 402 s each on 60 vCPUs (Intel Xeon).", "r²SCAN+rVV10 single point of a slab in our DFT code, 3 runs (66 to 90 atoms): 94 to 177 s each on 16 vCPUs (AMD EPYC, Intel Xeon).", "r²SCAN+rVV10 single point of a slab in our DFT code, 2 runs (156 atoms): 229 to 326 s each on 16 vCPUs (AMD EPYC, Intel Xeon).", "r²SCAN+rVV10 single point of a slab in our DFT code, 3 runs (66 to 90 atoms): 31 to 118 s each on 8 vCPUs (AMD EPYC).", "r²SCAN+rVV10 relaxation of a slab in our DFT code (90 atoms): 180 s on 8 vCPUs (AMD EPYC).", "search of a film's placings with the learned potential PET-MAD and D3 (156 atoms): 92 s on 16 vCPUs (AMD EPYC).", "r²SCAN+rVV10 relaxation of a slab in our DFT code (156 atoms): 569 s on 16 vCPUs (Intel Xeon)."]}